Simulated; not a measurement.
{"formula": "CdMnCr4S8", "space_group": "F-43m", "property": "Bader charges", "method": {"name": "r²SCAN, with Bader's analysis of the density", "program": "our DFT code", "known_error": "In our tests on over 100 crystals, our DFT code's and VASP's mean charges of an element differed by 0.01 e in the median, and by about 0.3 e at most, in perchlorates, where our DFT code's match a calculation with all the electrons."}, "notes": ["Sites are numbered by element in the order of the structure's list, and are given only where an element's atoms differ by 0.05 e or more.", "A Bader charge is not an oxidation state: in a salt it's usually smaller, and in an alloy it also counts how the atoms share the space.", "Our own script averages the atoms' charges, and gives any maximum of the density on a bond between two like atoms of a non-metal or metalloid to those atoms.", "The remaining notes are on the crystal's structure and ground state.", "r²SCAN can choose the wrong magnetic order, or give one to a crystal that really has none."], "caution": "The crystal's structure or ground state is in some doubt; see the notes after the results.", "structure": {"cell": {"a": 10.188}, "sites": [["Cd", "4a", 0, 0, 0], ["Mn", "4c", 0.25, 0.25, 0.25], ["Cr", "16e", 0.6245, 0.6245, 0.6245], ["S", "16e", 0.3863, 0.3863, 0.3863], ["S", "16e", 0.8597, 0.8597, 0.8597]], "relaxed_in": "r²SCAN", "starting_structure": "a calculated one from the Materials Project"}, "values": {"mean_charges_e": {"Cd": 0.94, "Mn": 1.24, "Cr": 1.43, "S": -0.99}, "charges_of_unlike_sites_e": {"S1": -1.04, "S2": -0.93}, "mean_basin_volumes_Å3": {"Cd": 19.4, "Mn": 14.3, "Cr": 9.8, "S": 23.9}}, "ground_state": {"method": "r²SCAN", "program": "our DFT code", "energy_above_hull_meV_per_atom": 3, "magnetic_order": "ferrimagnetic"}, "notes_on_the_results": {"notes": ["The remaining notes are on the crystal's structure and ground state.", "Without a U, the gap in r²SCAN of a compound with moments on an open d shell can be several times too narrow."]}, "run_times": {"this_property": ["Our DFT code, r²SCAN single point with Bader charges (14 atoms, 5×5×5 k-mesh, spin-polarised): 86 s on 4 vCPUs (Intel Xeon)."]}}